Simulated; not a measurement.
{"formula": "Au3In2Si", "space_group": "Cmcm", "property": "Bader charges", "method": {"name": "r²SCAN, with Bader's analysis of the density", "program": "our DFT code", "known_error": "In our tests on over 100 crystals, our DFT code's and VASP's mean charges of an element differed by 0.01 e in the median, and by about 0.3 e at most, in perchlorates, where our DFT code's match a calculation with all the electrons."}, "notes": ["A Bader charge is not an oxidation state: in a salt it's usually smaller, and in an alloy it also counts how the atoms share the space.", "Our own script averages the atoms' charges, and gives any maximum of the density on a bond between two like atoms of a non-metal or metalloid to those atoms.", "Electrons between the atoms, as in an electride, count as an atom's unless the density has a maximum there.", "The values leave out spin–orbit coupling."], "values": {"mean_charges_e": {"Au": -0.71, "In": 0.71, "Si": 0.72}, "mean_basin_volumes_Å3": {"Au": 22.9, "In": 19.8, "Si": 14.3}}, "structure": {"cell": {"a": 12.469, "b": 6.955, "c": 5.658}, "sites": [["Au", "4a", 0, 0, 0], ["Au", "8e", 0.3632, 0, 0], ["In", "8g", 0.1812, 0.1514, 0.25], ["Si", "4c", 0, 0.689, 0.25]], "relaxed_in": "r²SCAN", "starting_structure": "a calculated one from the Alexandria database"}, "ground_state": {"method": "r²SCAN", "program": "our DFT code", "energy_above_hull_meV_per_atom": 40, "magnetic_order": "none"}, "run_times": {"this_property": ["Our DFT code, r²SCAN single point with Bader charges (12 atoms, 360 k-points): 13 s on 16 vCPUs (AMD EPYC)."]}}